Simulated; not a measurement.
{"formula": "Zr2AgAl2", "space_group": "P4/mbm", "property": "plasma frequency and Fermi velocity", "method": {"name": "r²SCAN", "program": "The DFT code and BoltzTraP2 26.3.1", "known_error": "In our tests on 28 metals, its plasma frequencies missed the measured ones by 13% in the median and were mostly too high, most of all in the magnets Fe and FeSn, at 1.7 and 2.6 times the measured."}, "notes": ["BoltzTraP2 interpolated the bands from 288 irreducible k-points. The sums over the Fermi surface are at 300 K, without spin–orbit coupling. The plasma frequency is Drude's, unscreened. All electrons are taken to have one mean free path λ, which isn't calculated. Correlations that make electrons heavier are left out."], "structure": {"cell": {"a": 6.659, "c": 4.305}, "sites": [["Zr", "4g", 0.1639, 0.6639, 0], ["Ag", "2b", 0, 0, 0.5], ["Al", "4h", 0.3629, 0.8629, 0.5]], "relaxed_in": "r²SCAN", "starting_structure": "a calculated one from the Alexandria database"}, "values": {"plasma_frequency_eV": 2.61, "rms_fermi_velocity_1e5_m_per_s": 3.96, "resistivity_times_mean_free_path_1e-16_ohm_m2": 29.2, "lowest_plasma_frequency_eV": 2.15, "highest_plasma_frequency_eV": 3.35, "resistivity_times_mean_free_path_along_best_axis_1e-16_ohm_m2": 17.3, "resistivity_times_mean_free_path_along_worst_axis_1e-16_ohm_m2": 44.3}, "ground_state": {"method": "r²SCAN", "program": "dft", "energy_above_hull_meV_per_atom": 43, "magnetic_order": "none"}, "notes_on_the_results": {"notes": ["The plasma frequency is 2.15 eV in the ab plane and 3.35 along c, with a root mean square of 2.61. On their own k-mesh, these sums have 0.32 states per eV and atom at the Fermi level.", "The resistivity times λ is 44.3 × 10⁻¹⁶ Ω m² in the ab plane and 17.3 along c, with a harmonic mean of 29.2."]}, "run_times": {"this_property": ["r²SCAN single point with band energies (10 atoms, 216 k-points, bands at 54 k-points): 12 s on 4 vCPUs (AMD EPYC).", "r²SCAN single point with band energies, 4 runs (10 atoms, 216 k-points): from 9 s (bands at 120 k-points) to 12 s (bands at 320 k-points) on 16 vCPUs, summing to 43 s.", "BoltzTraP2, band interpolation and Boltzmann transport, 3 runs (10 atoms, 7 bands): from 4 s (54 irreducible k-points) to 4 s (288 irreducible k-points) on 4 vCPUs (AMD EPYC), summing to 12 s.", "Together these used 13 vCPU-minutes."]}}